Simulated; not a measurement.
{"material": "amorphous SiO₂/largely crystalline HfO₂ with an oxide layer of 50% Nb and 50% P", "family": "dipole layers between amorphous silica and largely crystalline hafnia", "design": {"dopant": "P", "codopant": "Nb", "share": 50}, "added_cations_1e14_per_cm2": {"Nb": 3.63, "P": 3.63}, "method": "Learned potentials made this structure. NEP89 quenched the two films, and PET-MAD relaxed them, and then, with every mass set to 25 u, melted the middle of the stack at 5000 K, held it at 3200 K for 4.5 ps, cooled it to 1400 K in 9 ps and then to 100 K, and relaxed it. r²SCAN at 500 eV (PAW, Γ point, dipole correction) then relaxed it for up to 12 steps, towards 0.12 eV/Å. Atoms tagged 0 stayed where the potentials put them, and those tagged 2 moved as one body. The undoped stacks' and crystalline oxides' values were calculated beforehand in the DFT code, with the same PAW files. A threshold shift is the vacuum step of a blank, which is the same stack with a layer of HfO₂, less this stack's. In trials with P alone, no chain of bonds joined the silica to the hafnia in 3 of 16 cells. The shift of such a cell is that of two separate faces with the oxide between them, and not of a bonded gate stack.", "check_against_measurements": "This method missed its check: for six elements, differences between mean shifts were 0.32 V off, where 0.25 was allowed and predicting no change gives 0.44. That supports a large change's direction, and not its size. The other quantities are unchecked. No measured shift was compared for Nb. No measured shift was compared for P.", "limits": "There is no silicon channel, gate metal or fixed charge, and the layer was put at the interface by hand. The potentials have no explicit long-range electrostatics. PET-MAD's energies favour large dipoles more than r²SCAN's do, so it probably exaggerates differences between layers. The slab's free faces can set its gap. The melt's height is fixed by an assumed volume for each oxide, which the added thickness mostly repeats.", "note": "This is one small glass. Its step scatters from glass to glass by 0.6 to 1.2 V, depending on the layer, so only the mean of many is a prediction. A state's shares are as the DFT code divides it among the atoms, and another division would give other shares.", "zero_of_the_shifts": "The blank only adds HfO₂ to HfO₂, which should shift nothing, yet its vacuum step lies 0.26 ± 0.05 V from that of the stack with no layer, for an unknown cause. So the zero of these shifts is unsure by about that much, and those from the blank were mostly more negative than the measured ones.", "threshold_shift_of_all_cells_V": {"mean": -0.368, "standard_error": 0.099, "cells": 125, "mean_from_the_stack_with_no_layer": -0.098}, "r2SCAN": {"vacuum_step_hafnia_less_silica_eV": 0.984, "slab_gap_eV": 2.927, "highest_filled_state_shares": {"Si": 0.0, "O": 0.95, "Hf": 0.04, "P": 0.0, "Nb": 0.0}, "lowest_empty_state_shares": {"Si": 0.0, "O": 0.36, "Hf": 0.06, "P": 0.01, "Nb": 0.57}, "threshold_shift_V": -2.402, "largest_force_left_eV_per_angstrom": 0.101, "dopants": {"Nb": {"effective_coordination_number": 4.9, "oxygen_bond_angstrom": 1.94, "share_of_its_oxygens_on_Si": 0.0, "share_of_its_oxygens_on_Hf": 0.7}, "P": {"effective_coordination_number": 3.96, "oxygen_bond_angstrom": 1.532, "share_of_its_oxygens_on_Si": 0.25, "share_of_its_oxygens_on_Hf": 0.38}}, "Si_O_Si_bridges": 46, "oxygens_on_one_Si": 4, "O_O_bonds": 0}, "structure_from_the_learned_potentials": {"cell_angstrom": [10.5, 10.5, 30.0], "elements": "Si O O Si Si Si Si O O Si Si O Si O O O O O O Si O O Si O O O O Si O Si O Si O O O O O O Si O O O Si O Si O Si Si O Si O Si Si O O Si O O O O O O O Si O Si O O O O O O O O O Hf Hf Hf O O O Hf O Hf O Hf O Hf Hf Hf O O O Hf O O Hf Hf O O Hf Hf O O O Hf O O Hf O O Hf O O O O O Hf Hf O O Hf O O Hf O O Hf Hf O O O O O O O O O O O Hf O O O O O P O O O O P Nb O P O P Nb O Nb O O O O O O O O O O Nb O", "tags": "0001100000110101011101100110010111110111010011111000110111100100101010101212122222122221221121121121212111221112112121221122122221112112112111221111111111111111111111111111", "positions_angstrom": [[0.76, 0.581, 5.947], [4.452, 4.374, 8.113], [8.65, 3.185, 6.836], [3.722, 3.524, 12.222], [10.123, 5.026, 10.373], [4.683, 7.5, 6.646], [5.706, 1.906, 6.04], [0.191, 9.733, 6.654], [2.17, 0.05, 5.294], [8.631, 1.666, 6.247], [6.231, 7.072, 10.605], [4.649, 7.261, 10.354], [9.533, 9.768, 7.796], [0.004, 4.627, 13.613], [4.379, 6.017, 6.034], [0.882, 4.274, 11.133], [1.183, 1.844, 6.872], [1.371, 1.1, 10.373], [8.994, 4.933, 11.519], [8.162, 2.053, 11.39], [5.341, 3.475, 5.775], [5.722, 10.213, 9.495], [6.537, 4.39, 12.306], [3.704, 10.429, 7.55], [3.813, 7.754, 8.002], [2.985, 10.032, 11.755], [10.493, 6.604, 10.211], [9.352, 4.511, 7.44], [2.787, 3.875, 6.136], [1.278, 4.907, 12.606], [4.206, 8.718, 5.656], [9.093, 4.142, 12.954], [10.098, 9.983, 9.326], [7.628, 4.523, 13.524], [9.017, 2.533, 12.712], [7.503, 0.581, 11.329], [7.197, 1.58, 5.497], [6.781, 8.494, 11.188], [3.248, 4.328, 9.214], [6.331, 5.795, 11.573], [8.646, 0.603, 7.489], [3.839, 4.018, 10.687], [1.56, 3.396, 7.084], [2.054, 3.38, 8.629], [3.328, 7.266, 9.448], [2.632, 4.262, 13.162], [1.026, 7.427, 11.161], [2.841, 0.989, 10.975], [2.141, 8.104, 10.194], [7.62, 7.162, 7.795], [9.89, 1.242, 5.254], [4.726, 0.668, 8.58], [6.338, 10.035, 11.004], [3.216, 2.004, 12.164], [8.622, 8.436, 7.792], [10.334, 0.654, 10.42], [7.105, 6.771, 9.277], [3.828, 1.328, 9.748], [5.132, 3.83, 12.984], [9.582, 4.357, 9.036], [0.354, 4.46, 6.805], [0.229, 8.458, 12.111], [4.675, 0.869, 5.32], [4.265, 4.461, 6.489], [9.316, 1.905, 10.232], [3.661, 10.243, 5.924], [2.636, 5.816, 9.298], [8.454, 5.859, 7.211], [1.638, 6.448, 12.303], [5.608, 1.663, 7.656], [6.984, 3.233, 19.046], [6.298, 7.531, 6.908], [5.732, 6.124, 14.43], [6.396, 1.509, 24.744], [8.711, 4.608, 16.75], [4.958, 1.508, 23.218], [2.169, 9.961, 15.634], [10.213, 5.004, 23.214], [6.07, 10.257, 22.931], [8.841, 5.002, 24.682], [3.544, 6.764, 22.739], [10.208, 1.508, 23.215], [2.923, 8.165, 15.237], [4.956, 8.51, 23.224], [3.542, 10.261, 22.736], [7.543, 10.257, 24.316], [8.802, 3.248, 22.731], [3.184, 6.634, 20.7], [7.546, 6.756, 24.316], [7.547, 3.253, 24.314], [9.591, 6.717, 18.844], [1.454, 5.974, 17.236], [3.585, 8.513, 24.696], [5.139, 4.563, 15.612], [3.907, 6.084, 16.025], [8.796, 6.758, 22.732], [3.252, 10.072, 20.626], [5.712, 8.461, 18.846], [1.144, 8.508, 24.743], [6.043, 4.834, 17.363], [2.293, 6.758, 24.321], [8.75, 3.267, 20.621], [6.079, 3.256, 22.923], [9.078, 10.36, 16.202], [9.353, 7.315, 15.781], [10.03, 6.04, 17.155], [0.83, 3.256, 22.923], [6.402, 5.004, 24.744], [8.86, 10.394, 20.605], [2.218, 8.394, 20.348], [4.747, 2.14, 18.124], [2.295, 3.256, 24.317], [9.488, 0.233, 18.643], [9.538, 8.528, 21.039], [0.822, 6.758, 22.93], [4.751, 8.459, 21.029], [0.82, 10.259, 22.93], [5.998, 5.185, 19.496], [2.291, 10.259, 24.32], [8.837, 8.508, 24.686], [2.401, 3.003, 18.193], [2.855, 7.331, 17.279], [3.586, 1.508, 24.692], [3.551, 3.254, 22.735], [1.51, 3.112, 20.002], [6.071, 6.759, 22.932], [1.15, 5.005, 24.743], [10.207, 8.509, 23.216], [4.962, 5.005, 23.219], [2.157, 4.964, 20.402], [4.578, 10.189, 19.024], [6.894, 6.981, 19.592], [8.793, 10.259, 22.729], [7.522, 4.922, 20.755], [2.214, 1.266, 20.413], [6.397, 8.507, 24.746], [7.359, 8.556, 17.369], [1.719, 8.99, 17.249], [1.144, 1.511, 24.745], [10.008, 1.518, 21.147], [8.778, 6.618, 20.622], [9.282, 2.178, 16.947], [3.59, 5.007, 24.688], [8.836, 1.503, 24.689], [6.968, 9.891, 19.745], [6.49, 8.686, 14.825], [8.823, 0.794, 17.406], [4.345, 8.32, 13.096], [7.538, 1.529, 20.673], [5.31, 10.456, 12.22], [4.79, 5.216, 21.019], [4.065, 9.796, 12.89], [4.854, 7.65, 15.026], [9.945, 5.034, 21.18], [10.242, 9.594, 13.059], [4.935, 1.334, 20.998], [3.442, 2.314, 17.312], [7.518, 3.262, 17.121], [4.198, 6.799, 18.886], [8.126, 8.709, 15.752], [7.298, 1.077, 17.627], [2.883, 1.002, 16.738], [10.189, 3.326, 19.273], [3.688, 10.499, 14.166], [10.09, 0.223, 11.994], [8.952, 9.24, 13.715], [3.718, 3.223, 16.098], [4.853, 8.29, 16.908], [0.812, 9.994, 14.075], [6.555, 3.017, 15.609], [5.971, 1.145, 19.525], [6.974, 3.171, 11.269]]}, "structure_after_r2SCAN": {"cell_angstrom": [10.5, 10.5, 30.0], "elements": "Si O O Si Si Si Si O O Si Si O Si O O O O O O Si O O Si O O O O Si O Si O Si O O O O O O Si O O O Si O Si O Si Si O Si O Si Si O O Si O O O O O O O Si O Si O O O O O O O O O Hf Hf Hf O O O Hf O Hf O Hf O Hf Hf Hf O O O Hf O O Hf Hf O O Hf Hf O O O Hf O O Hf O O Hf O O O O O Hf Hf O O Hf O O Hf O O Hf Hf O O O O O O O O O O O Hf O O O O O P O O O O P Nb O P O P Nb O Nb O O O O O O O O O O Nb O", "tags": "0001100000110101011101100110010111110111010011111000110111100100101010101212122222122221221121121121212111221112112121221122122221112112112111221111111111111111111111111111", "positions_angstrom": [[0.76, 0.581, 5.947], [4.452, 4.374, 8.113], [8.65, 3.185, 6.836], [3.66, 3.544, 12.175], [10.118, 5.035, 10.368], [4.683, 7.5, 6.646], [5.706, 1.906, 6.04], [0.191, 9.733, 6.654], [2.17, 0.05, 5.294], [8.631, 1.666, 6.247], [6.21, 7.067, 10.592], [4.631, 7.214, 10.318], [9.533, 9.768, 7.796], [-0.029, 4.613, 13.612], [4.379, 6.017, 6.034], [0.873, 4.287, 11.134], [1.183, 1.844, 6.872], [1.287, 1.2, 10.276], [8.994, 4.982, 11.515], [8.097, 2.068, 11.358], [5.341, 3.475, 5.775], [5.699, 10.204, 9.479], [6.484, 4.391, 12.288], [3.704, 10.429, 7.55], [3.813, 7.754, 8.002], [2.852, 10.09, 11.628], [10.488, 6.596, 10.122], [9.352, 4.511, 7.44], [2.787, 3.875, 6.136], [1.235, 4.937, 12.614], [4.206, 8.718, 5.656], [9.055, 4.159, 12.938], [10.093, 9.988, 9.306], [7.582, 4.529, 13.489], [8.982, 2.558, 12.65], [7.408, 0.608, 11.341], [7.197, 1.58, 5.497], [6.738, 8.494, 11.166], [3.234, 4.344, 9.195], [6.31, 5.786, 11.536], [8.646, 0.603, 7.489], [3.826, 4.055, 10.656], [1.56, 3.396, 7.084], [2.054, 3.38, 8.629], [3.306, 7.255, 9.434], [2.631, 4.343, 13.132], [0.972, 7.442, 11.103], [2.748, 1.054, 10.895], [2.123, 8.095, 10.159], [7.62, 7.162, 7.795], [9.89, 1.242, 5.254], [4.726, 0.668, 8.58], [6.278, 10.03, 11.013], [3.083, 2.057, 12.102], [8.622, 8.436, 7.792], [10.269, 0.7, 10.369], [7.098, 6.772, 9.267], [3.802, 1.36, 9.708], [5.089, 3.754, 12.909], [9.582, 4.357, 9.036], [0.354, 4.46, 6.805], [0.117, 8.506, 11.927], [4.675, 0.869, 5.32], [4.265, 4.461, 6.489], [9.204, 1.903, 10.154], [3.661, 10.243, 5.924], [2.601, 5.819, 9.232], [8.454, 5.859, 7.211], [1.527, 6.487, 12.287], [5.608, 1.663, 7.656], [6.657, 3.103, 18.745], [6.298, 7.531, 6.908], [5.461, 6.015, 14.208], [5.999, 1.372, 24.412], [8.43, 4.396, 16.334], [4.561, 1.37, 22.886], [1.941, 9.87, 15.484], [9.816, 4.866, 22.882], [5.673, 10.119, 22.599], [8.444, 4.864, 24.35], [3.147, 6.626, 22.407], [9.811, 1.37, 22.883], [2.611, 8.046, 14.981], [4.558, 8.372, 22.892], [3.145, 10.124, 22.404], [7.146, 10.119, 23.984], [8.405, 3.11, 22.399], [2.8, 6.461, 20.383], [7.149, 6.618, 23.984], [7.15, 3.115, 23.982], [9.21, 6.514, 18.497], [1.124, 5.852, 16.873], [3.188, 8.376, 24.364], [4.843, 4.45, 15.38], [3.612, 5.976, 15.777], [8.399, 6.62, 22.4], [2.877, 9.952, 20.28], [5.35, 8.341, 18.642], [0.747, 8.371, 24.411], [5.796, 4.738, 17.072], [1.896, 6.62, 23.989], [8.357, 3.145, 20.291], [5.682, 3.118, 22.591], [8.725, 10.201, 15.898], [9.018, 7.115, 15.469], [9.698, 5.828, 16.834], [0.433, 3.118, 22.591], [6.005, 4.866, 24.412], [8.502, 10.258, 20.287], [1.902, 8.241, 19.938], [4.397, 2.117, 17.898], [1.898, 3.118, 23.985], [9.152, 0.078, 18.33], [9.177, 8.391, 20.7], [0.425, 6.62, 22.598], [4.408, 8.344, 20.669], [0.423, 10.121, 22.598], [5.645, 5.059, 19.205], [1.894, 10.121, 23.988], [8.44, 8.37, 24.354], [2.029, 2.956, 17.965], [2.52, 7.18, 17.033], [3.189, 1.371, 24.36], [3.154, 3.117, 22.403], [1.058, 2.967, 19.762], [5.674, 6.621, 22.6], [0.752, 4.868, 24.411], [9.81, 8.371, 22.884], [4.565, 4.868, 22.887], [1.757, 4.827, 20.093], [4.24, 10.102, 18.694], [6.551, 6.857, 19.319], [8.396, 10.121, 22.397], [7.145, 4.799, 20.465], [1.848, 1.122, 20.053], [6.0, 8.369, 24.414], [7.047, 8.374, 17.106], [1.462, 8.89, 17.05], [0.747, 1.374, 24.413], [9.658, 1.415, 20.795], [8.423, 6.48, 20.296], [8.979, 2.008, 16.612], [3.193, 4.869, 24.356], [8.439, 1.365, 24.357], [6.633, 9.765, 19.434], [6.193, 8.554, 14.552], [8.496, 0.646, 17.097], [4.086, 8.268, 12.868], [7.171, 1.388, 20.378], [5.182, 10.421, 12.164], [4.407, 5.075, 20.697], [3.902, 9.76, 12.77], [4.541, 7.536, 14.822], [9.576, 4.878, 20.838], [10.042, 9.564, 12.918], [4.556, 1.204, 20.683], [3.082, 2.281, 17.103], [7.218, 3.104, 16.83], [3.872, 6.618, 18.58], [7.808, 8.531, 15.509], [6.975, 0.953, 17.319], [2.551, 0.957, 16.539], [9.783, 3.21, 18.91], [3.527, 10.422, 14.06], [9.998, 0.267, 11.918], [8.714, 9.155, 13.426], [3.365, 3.172, 15.876], [4.527, 8.205, 16.65], [0.557, 9.931, 13.984], [6.211, 2.865, 15.343], [5.612, 1.034, 19.232], [6.943, 3.209, 11.214]]}, "run_times": ["melt and quench of 2 cells with the learned potential PET-MAD, 64 runs (172 atoms): 2,159 to 6,848 s each on 4 vCPUs (AMD EPYC, Intel Xeon).", "r²SCAN relaxation, 127 runs (172 atoms): 137 to 785 s each on 16 vCPUs (AMD EPYC, Intel Xeon).", "HSE06 single point, 4 runs (172 atoms): 536 to 922 s each on 16 vCPUs (AMD EPYC, Intel Xeon)."]}